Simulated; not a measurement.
{"formula": "SrHo2S4", "space_group": "Pnma", "property": "lattice thermal conductivity", "of": {"temperature_K": 600}, "method": {"name": "the phonons' Boltzmann equation with three-phonon, four-phonon and isotope scattering, and wave-like tunnelling between branches, on forces from r²SCAN", "program": "Our DFT code, phono3py 4.13 and FourPhonon 1.3, with our own scripts for the force constants", "known_error": "In our test of r²SCAN near 300 K on 7 crystals with such strongly damped phonons, it was typically a factor of 1.4 from the measured value, and mostly too low."}, "notes": ["The crystal is taken as perfectly ordered, and any mixing of its elements on one kind of site, as in a solid solution, would usually lower the conductivity, and greatly if their masses differ widely.", "The conductivity is a mean over directions, for the perfect lattice as it is at 0 K, whether or not that survives to this temperature.", "The force constants were fitted to the forces in 50 randomly displaced supercells, with Born charges found by perturbation theory in our DFT code with r²SCAN.", "The strongest bonds set the cubic forces' share, which says little of a loosely held atom.", "The carriers' medians are weighted by the heat that each mode carries, and that of the free path needn't be the product of the other two. These medians follow whichever modes still carry the heat, so more scattering can raise them.", "The carriers' speed along a direction is only its part that way, and the figures that name no direction are of the mean.", "Branches are counted from the lowest at each wavevector.", "The phonons' mesh has 195 wavevectors, and a listed mode's share of the heat is that of all its equivalent wavevectors together. The modes nearest Γ also stand for the longer waves that the mesh misses, so their shares, and those of the lowest frequencies, depend on the mesh.", "Tunnelling between branches is in the conductivity, and is left out of the shares of the heat and of the medians.", "The 4f levels of Ho, which scatter phonons and hold heat in a real crystal, are left out.", "An element's sites are numbered in the order in which the structure lists them.", "Wavevectors q are in the reciprocal axes of the conventional cell.", "Our tests of these vibrations against measurement had no crystal with a partly filled 4f shell in the core.", "The remaining notes are on the crystal's structure and ground state.", "Ho is calculated as trivalent, with its 4f electrons held in the core, so their moment and levels are left out. Its PAW file is pslibrary's, regenerated with an added f projector that was set by agreement with VASP.", "The gap in r²SCAN is usually too narrow, but the 4f levels that are left out, above all Pr's and Tb's, can really lie inside a wide gap, and make the real one narrower still."], "caution": "Some of these results are doubtful; see the notes after them.", "structure": {"cell": {"a": 11.998, "b": 3.967, "c": 14.274}, "sites": [["Sr", "4c", 0.2417, 0.25, 0.1624], ["Ho", "4c", 0.066, 0.25, 0.3896], ["Ho", "4c", 0.0817, 0.25, 0.8996], ["S", "4c", 0.0864, 0.25, 0.5777], ["S", "4c", 0.2936, 0.25, 0.8275], ["S", "4c", 0.3715, 0.25, 0.5275], ["S", "4c", 0.4757, 0.25, 0.2841]], "relaxed_in": "r²SCAN", "starting_structure": "a calculated one from the Materials Project"}, "values": {"conductivity_W_per_m_K": 1.3, "conductivity_by_axis_W_per_m_K": {"a": 0.81, "b": 1.9, "c": 1.1}, "isotopically_pure_conductivity_W_per_m_K": 1.3, "conductivity_in_100_nm_grains_W_per_m_K": 1.0, "conductivity_by_axis_within_one_100_nm_grain_W_per_m_K": {"a": 0.68, "b": 1.6, "c": 0.88}, "frequency_below_which_heat_is_carried_in_100_nm_grains_cm-1": {"50%": 49, "90%": 114}, "percent_of_heat_by_the_lowest_three_branches_in_100_nm_grains": 45, "lattice_thermal_diffusivity_mm2_per_s": 0.76, "isochoric_heat_capacity_MJ_per_m3_K": 1.68, "heat_carriers": {"median_free_path_nm": 17, "median_speed_km_per_s": 2.2, "median_lifetime_ps": 5.7, "percent_of_heat_capacity_that_carries_half_the_heat": 0.61}, "heat_carriers_along_the_best_direction": {"median_speed_km_per_s": 1.6, "median_lifetime_ps": 3.9, "percent_of_heat_capacity_that_carries_half_the_heat": 0.79}, "heat_carriers_along_the_worst_direction": {"median_speed_km_per_s": 1.6, "median_lifetime_ps": 8.0, "percent_of_heat_capacity_that_carries_half_the_heat": 0.32}, "frequency_below_which_heat_is_carried_cm-1": {"50%": 40, "90%": 104}, "percent_of_heat_by_frequency_cm-1": {"0 to 20": 8, "20 to 40": 41, "40 to 60": 20, "60 to 80": 14, "80 to 100": 5, "100 to 120": 5, "120 to 140": 2, "140 to 160": 1, "over 160": 4}, "percent_of_heat_by_branch": {"1": 16, "2": 23, "3": 14, "4": 7, "5": 5, "6": 4, "7 to 84": 31}, "modes_that_carry_the_most_heat": [{"branch": 3, "at": "q = (0, 1/13, 0)", "equivalent_wavevectors": 2, "frequency_cm-1": 32, "speed_km_per_s": 4.9, "lifetime_ps": 26, "percent_of_heat": 6.6}, {"branch": 2, "at": "q = (1/5, 1/13, 1/3)", "equivalent_wavevectors": 8, "frequency_cm-1": 30, "speed_km_per_s": 2.5, "lifetime_ps": 18, "percent_of_heat": 4.0}, {"branch": 2, "at": "q = (0, 1/13, 1/3)", "equivalent_wavevectors": 4, "frequency_cm-1": 27, "speed_km_per_s": 2.5, "lifetime_ps": 28, "percent_of_heat": 3.7}, {"branch": 4, "at": "q = (0, 0, 1/3)", "equivalent_wavevectors": 2, "frequency_cm-1": 38, "speed_km_per_s": 4.4, "lifetime_ps": 12, "percent_of_heat": 3.2}, {"branch": 3, "at": "q = (1/5, 1/13, 0)", "equivalent_wavevectors": 4, "frequency_cm-1": 39, "speed_km_per_s": 4.3, "lifetime_ps": 8.6, "percent_of_heat": 2.8}, {"branch": 6, "at": "q = (1/5, 1/13, 1/3)", "equivalent_wavevectors": 8, "frequency_cm-1": 52, "speed_km_per_s": 3.7, "lifetime_ps": 5.0, "percent_of_heat": 2.5}, {"branch": 5, "at": "q = (1/5, 0, 1/3)", "equivalent_wavevectors": 4, "frequency_cm-1": 43, "speed_km_per_s": 4.0, "lifetime_ps": 5.9, "percent_of_heat": 2.0}, {"branch": 1, "at": "q = (0, 1/13, 0)", "equivalent_wavevectors": 2, "frequency_cm-1": 16, "speed_km_per_s": 2.5, "lifetime_ps": 28, "percent_of_heat": 1.9}], "heat_capacity_weighted_anharmonic_linewidth_percent_of_frequency": 4.7, "cubic_forces_at_classical_thermal_displacements_percent_of_harmonic": 25, "four_phonon_percent_of_heat_carrying_phonons_scattering": 13, "tunnelling_percent_of_conductivity": 18}, "ground_state": {"method": "r²SCAN", "program": "our DFT code", "energy_above_hull_meV_per_atom": 0, "magnetic_order_without_4f_moments": "none"}, "notes_on_the_results": {"notes": ["The conductivity would be 14% higher without four-phonon scattering, and 1% lower in the relaxation-time approximation.", "Our own correction for the longest sound waves, which phono3py's mesh samples poorly, gives 14% of the conductivity.", "The grains' walls are taken to scatter every phonon. The conductivity in grains includes 0.23 W/(m K) of tunnelling, which was calculated again with the walls' scattering added to the modes' widths. The values by axis within one grain include tunnelling.", "Tunnelling isn't calculated again for the mean values without four-phonon scattering and with one isotope of each element, but is held at 0.23 W/(m K).", "By the fitted force constants, the lowest optical mode at Γ is 42 cm⁻¹, moving the atoms mostly along a, with 69% of its kinetic energy on Ho (43% on Ho1 and 26% on Ho2), 20% on S and 11% on Sr; and the lowest mode of the waves that double the cell, at q = (0, 0, 1/2), is 26 cm⁻¹, moving the atoms mostly along a, with 62% of its kinetic energy on Ho (33% on Ho1 and 29% on Ho2), 22% on S and 15% on Sr. Under 40 cm⁻¹ the fit can be off by tens of cm⁻¹, and can hide a weak instability. A mode can be low because its atoms are heavy, so these shares needn't show which atom is held most loosely.", "At 600 K its phonons are strongly damped. Heat then also shifts their frequencies, which is left out, and can change the value by a third or more.", "A separate calculation of its harmonic spectrum, by frozen waves, found no imaginary mode at its own wavevectors."]}, "run_times": {"this_property": ["Drawing of randomly displaced supercells: 2 s on 4 vCPUs (AMD EPYC).", "Our DFT code, r²SCAN single point, 54 runs: from 19 s (112 atoms, 2 k-points) to 1.7 min (140 atoms, 2×2×2 k-mesh) on 16 vCPUs (AMD EPYC), summing to 32 min.", "Our DFT code, r²SCAN DFPT permittivity and Born charges with their ground state (28 atoms, 24 k-points, 160-point k-mesh for the field's response in a reduced basis): 5.4 min on 16 vCPUs (AMD EPYC).", "phono3py and FourPhonon, phonon Boltzmann transport with three-phonon scattering and randomly sampled four-phonon processes, after a fit of force constants to given forces (28 atoms, 195 three-phonon q-points): 6.6 min on 16 vCPUs (AMD EPYC).", "Together these used 12 vCPU-hours."]}}